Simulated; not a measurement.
{"step": "CH3CHCH* → CH2CHCH* + H*", "face": "Ni₂Al₃(10-11)", "about": "Part of a network of reactions for the thermal atomic layer deposition of Ni2Al3 on itself. The slab was cut from the crystal at rev-vdW-DF2's lattice (a = 4.023, c = 4.895 Å), and is 8.5 Å thick, with its lowest 56% of atoms held and Al outermost. In rev-vdW-DF2 it had the lowest surface energy of 27 endings of 9 low-index faces that aren't polar, each in its smallest cell, at chemical potentials midway between those of the film's equilibria with its two neighbouring solids. In rev-vdW-DF2's tests of this slab with Cl, CO and an adatom, a finer k-mesh than the energies' moved an energy of adsorption by up to 0.01 eV (0.9%), a wider cell (where the site was the same) by 0.01 eV (0.9%), and more held layers by 0.04 eV (2.9%), where the percentages are of those energies' mean size.", "method": "Plane-wave PAW DFT in our DFT code. rev-vdW-DF2 made the structures and vibrations, from starts that learned potentials proposed, and r²SCAN+rVV10, optB88-vdW and RPBE are single points on those structures. optB88-vdW is close kin to rev-vdW-DF2, so their agreement shows little, and RPBE has no dispersion, so it binds large fragments too weakly. A star marks what is adsorbed. Each fragment is alone in its cell on a clean face, where a film that grows is crowded and rough. Energies are electronic, with no zero-point energy unless they say so. The slab is Al60Ni30, with its lowest 50 atoms held, in a cell of 1.21 nm² by 25 Å, with a dipole correction. Its k-mesh is 2×2 shifted for structures and 3×3 for energies, which are extrapolated from a Gaussian smearing of 0.2 eV. Each energy had a search for lower electronic states. rev-vdW-DF2's also tested for a magnet, and the other methods have spin only where it found one. Wavenumbers are with the slab held still, so by the reduced mass the stretch of a bond to one of its atoms is too low, by up to about half where that atom is much the lighter. Reactants and products are each at their lowest found, and apart, from runs that aren't among those timed here. Atoms count as bonded within 1.22 times the sum of their covalent radii plus 0.1 Å, and hollows of different stacking aren't told apart.", "search": "The learned potential PET-MAD began 18 scans and 40 guesses with the bonds half made, and refined the lowest, which it also tried at 24 other places. Another learned potential climbed from 32 copies of the lowest tops. DFT tried 3 of the lowest paths, and a lower one may exist. Moves between sites and conformers are taken to be faster than the step. One calculator jumped between all these structures, which is the likely cause of any warning on its trajectory's energy.", "known_errors": ["Against 15 barriers of small molecules on Ru, Rh, Ir and NiAl, derived from measurements (three are those of functionals that match molecular beams, one of them RPBE), the mean absolute error was 0.41 eV (46% of the mean size) in rev-vdW-DF2, 0.50 (55%) in r²SCAN+rVV10, 0.35 (39%) in optB88-vdW and 0.16 (18%) in RPBE. On average rev-vdW-DF2 put the 7 from the gas 0.56 eV (77%) too low, the 5 splittings on the surface 0.29 eV (31%) too low and the 3 recombinations 0.28 eV (22%) too high. In rev-vdW-DF2, 29 differences between them of over 0.2 eV (0.87 on average) were 58% off, and 86% had the right sign. So rev-vdW-DF2 missed our pass mark (0.2 eV and 25%, with differences under 50% off and 85% right in sign). RPBE met it. Trends between faces are barely tested. No measured case had a halogen, a precursor or a large ligand, or was on Mo or a silicide.", "A random 162 steps were searched again on PET-MAD alone, about three times as hard and from another seed. In rev-vdW-DF2 its top was over 0.1 eV lower (about 14% of a typical barrier) in 24, and that much higher in 11. Only 10 of the lower ones were converged saddles that lead to the products, and those were at most 0.5 eV lower.", "As a test of the program alone, VASP made r²SCAN+rVV10 single points on the same structures for 1099 steps of smaller fragments without spin. Its barriers differed from our DFT code's by a mean 0.004 eV (0.6% of their mean size), and by at most 0.03."], "outcome": "The top is a saddle that was converged on DFT's forces, with a negative curvature along its mode. DFT relaxations from its two sides gave the structures before and after it. Those could stop at 0.05 eV/Å, so either may be a shelf and no true minimum.", "top_above_the_reactants_eV": {"rev-vdW-DF2": 1.07, "r²SCAN+rVV10": 1.07, "optB88-vdW": 1.13, "RPBE": 1.17, "range": "0.10 eV, 9% of their mean size (0.06 eV without RPBE)"}, "reaction_energy_eV": {"rev-vdW-DF2": -0.33, "r²SCAN+rVV10": -0.36, "optB88-vdW": -0.37, "RPBE": -0.4, "range": "0.07 eV, 19% of their mean size (0.04 eV without RPBE)", "signs": "agree"}, "rates": {"about": "By transition-state theory, at kT/h over the highest in free energy of the top and the two sides, with no tunnelling, diffusion or count of equivalent paths. Where two fragments meet, a constant is per site, and is to be multiplied by both coverages. The adsorbate's atoms vibrate harmonically on a rigid slab, with imaginary modes and those under 50 cm⁻¹ raised to that, which understates the entropy of what is loosely bound.", "°C": [200, 300, 400], "forward": {"rev-vdW-DF2_zero_point_change_to_the_top_eV": -0.19, "rev-vdW-DF2_prefactor_over_the_top_at_300_°C_per_s": "3.1e+12", "log10_rate_constant_per_s": {"rev-vdW-DF2": [3.0, 4.7, 5.9], "r²SCAN+rVV10": [3.0, 4.7, 5.9], "optB88-vdW": [2.3, 4.2, 5.5], "RPBE": [2.0, 3.9, 5.2], "range": [1.0, 0.8, 0.7], "range_without_RPBE": [0.7, 0.5, 0.4]}}, "backward": {"rev-vdW-DF2_zero_point_change_to_the_top_eV": -0.08, "rev-vdW-DF2_prefactor_over_the_top_at_300_°C_per_s": "4.6e+12", "log10_rate_constant_per_s": {"rev-vdW-DF2": [-1.4, 1.1, 2.8], "r²SCAN+rVV10": [-1.7, 0.8, 2.6], "optB88-vdW": [-2.4, 0.2, 2.1], "RPBE": [-3.2, -0.4, 1.6], "range": [1.8, 1.5, 1.2], "range_without_RPBE": [1.0, 0.9, 0.7]}}}, "in_rev-vdW-DF2": {"apart": {"CH3CHCH*": "C to 2 Al; C to 1 Al", "CH2CHCH*": "C to 2 Al; C to 1 Al (×2)", "H*": "H to 1 Al"}, "along_the_path": {"before": {"eV_against_the_top_on_the_structures_mesh": -1.08, "parting_C5–H6_Å": 1.1, "bonded": "C to 2 Al; C to 1 Al"}, "top": {"eV_against_the_top_on_the_structures_mesh": 0.0, "parting_C5–H6_Å": 1.69, "bonded": "C to 2 Al (×2); C to 1 Al; H to 2 Al"}, "after": {"eV_against_the_top_on_the_structures_mesh": -1.1, "parting_C5–H6_Å": 3.17, "bonded": "C to 2 Al; C to 1 Al (×2); H to 1 Al"}}, "at_the_top": {"bonds_to_the_slab_Å": {"C1–Al(s)": [1.98, 2.04], "C3–Al(s)": [2.23, 2.35], "C5–Al(s)": [2.2], "H6–Al(s)": [1.82, 2.0]}, "own_bonds_Å": {"C1–H2": 1.11, "C1–C3": 1.51, "C3–H4": 1.11, "C3–C5": 1.48, "C5–H7": 1.09, "C5–H8": 1.1}, "bader_charge_e": -2.66, "bader_charges_e": {"C1": -1.31, "H2": -0.0, "C3": -0.6, "H4": -0.0, "C5": -0.32, "H6": -0.51, "H7": 0.04, "H8": 0.04}, "work_function_eV": {"clean": 3.87, "with_it": 3.69}, "largest_move_of_a_slab_atom_Å": 0.39, "wavenumbers_cm-1": "988i 153 204 267 308 353 429 544 574 683 751 855 887 953 1048 1091 1108 1227 1292 1390 2804 2880 2987 3071", "structure_Å": "C1 0.00 0.00 1.42; H2 0.28 -0.55 2.34; C3 -0.48 1.41 1.69; H4 -1.48 1.48 2.17; C5 0.43 2.39 2.31; H6 0.53 3.83 1.44; H7 0.01 3.07 3.05; H8 1.43 2.02 2.60; Al(s) 1.52 -0.27 0.09; Al(s) -1.11 -0.98 0.10; Al(s) -1.81 1.83 -0.05; Al(s) 0.84 2.59 0.15; Al(s) 0.25 5.30 0.12"}}, "run_times": ["a search for a fragment's poses with the learned potential PET-MAD (98 atoms): 707 s on 16 vCPUs (Intel Xeon).", "a search for a step's saddles with the learned potential PET-MAD (98 atoms): 1,343 s on 16 vCPUs (AMD EPYC).", "rev-vdW-DF2 search for a saddle and its ends in our DFT code, with the learned potential PET-MAD choosing the steps (98 atoms): 663 s on 16 vCPUs (AMD EPYC).", "rev-vdW-DF2 relaxation of a slab in our DFT code (90 atoms): 31 s on 16 vCPUs (AMD EPYC).", "rev-vdW-DF2 single point on a slab in our DFT code, with a search for lower electronic states, 3 runs (90 to 98 atoms): 43 to 650 s each on 16 vCPUs (AMD EPYC, Intel Xeon).", "r²SCAN+rVV10 single point on a slab in our DFT code, with a search for lower electronic states, 2 runs (90 to 98 atoms): 135 to 323 s each on 16 vCPUs (AMD EPYC, Intel Xeon).", "optB88-vdW single point on a slab in our DFT code, with a search for lower electronic states, 2 runs (90 to 98 atoms): 32 to 46 s each on 16 vCPUs (AMD EPYC).", "RPBE single point on a slab in our DFT code, with a search for lower electronic states, 2 runs (90 to 98 atoms): 31 to 42 s each on 16 vCPUs (AMD EPYC).", "searches for saddles and their ends with a learned potential, and not DFT (98 atoms): 18 s on one shared H100.", "rev-vdW-DF2 force constants of an adsorbate by finite differences in our DFT code, 2 runs (98 atoms): 382 to 583 s each on 16 vCPUs (AMD EPYC, Intel Xeon)."]}